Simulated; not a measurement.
{"formula": "Na4CoO4", "space_group": "P-1", "property": "magnetic ordering temperature, exchange couplings and magnons", "method": {"name": "r²SCAN+U (U = 2.3 eV on Co) fit to collinear orders' energies, with a classical Monte Carlo", "program": "The DFT code and UppASD 6.0.2", "known_error": "On oxides and fluorides with a U it was mostly too low, and came within a quarter of the measured ordering temperature for 7 of 9 in our first test but only 1 of 11 in a second, where it gave 0.1 to 2 times the measured one, and it was far too high for a ferromagnetic iodide."}, "notes": ["These values belong to the calculated collinear order, which may well not be the real one, and another order would have others.", "The couplings are from the energies of collinear orders, with the relaxed crystal held. 24 runs were made, in cells of up to 36 atoms. The k-meshes have 20 to 40 points.", "The model leaves out anisotropy, which can hold a collinear order against a small gain.", "The Curie–Weiss temperature is much rougher than an ordering temperature, and can have the wrong sign where couplings compete.", "A coupling's neighbours are the number of such pairs that an atom of its first site has, on average.", "With the same couplings, quantum spins S would have mean-field and Curie–Weiss temperatures (S + 1)/S times as large as these classical ones.", "With a U the couplings and magnons may still be too strong. Classical spins order too low, which can hide that in the temperature.", "The remaining notes are on the crystal's structure and ground state.", "In our tests on oxides, the gap in r²SCAN with a U missed measured ones by 0.5 eV on average, and was about as often too wide as too narrow.", "r²SCAN+U can choose the wrong magnetic order, or give one to a crystal that really has none."], "caution": "Some of these results are doubtful; see the notes after them.", "structure": {"cell": {"a": 5.656, "b": 5.673, "c": 8.595, "alpha": 71.4, "beta": 80.84, "gamma": 68.28}, "sites": [["Na", "2i", 0.2318, 0.4789, 0.0698], ["Na", "2i", 0.2488, 0.2382, 0.4863], ["Na", "2i", 0.244, 0.6002, 0.6802], ["Na", "2i", 0.2582, 0.0516, 0.8971], ["Co", "2i", 0.2199, 0.843, 0.2543], ["O", "2i", 0.0223, 0.1664, 0.1386], ["O", "2i", 0.0265, 0.6337, 0.3041], ["O", "2i", 0.3539, 0.8458, 0.4279], ["O", "2i", 0.4757, 0.7061, 0.1174]], "relaxed_in": "r²SCAN+U (U = 2.3 eV on Co)", "starting_structure": "a calculated one from the Open Quantum Materials Database"}, "values": {"neel_temperature_K": null, "mean_field_temperature_K": null, "curie_weiss_temperature_K": -43, "model_keeps_the_order": false, "magnon_bandwidth_meV": null, "mean_spins_with_what_they_induce_μB": {"Co": 5.0}, "chief_couplings": [{"pair": "Co–Co", "distance_Å": 5.04, "neighbours": 1, "spins": "opposed", "J_meV": 0.12}, {"pair": "Co–Co", "distance_Å": 5.21, "neighbours": 1, "spins": "parallel", "J_meV": 0.31}, {"pair": "Co–Co", "distance_Å": 5.26, "neighbours": 1, "spins": "parallel", "J_meV": 0.62}, {"pair": "Co–Co", "distance_Å": 5.66, "neighbours": 2, "spins": "parallel", "J_meV": -1.2}, {"pair": "Co–Co", "distance_Å": 5.67, "neighbours": 2, "spins": "opposed", "J_meV": -0.9}, {"pair": "Co–Co", "distance_Å": 5.7, "neighbours": 1, "spins": "parallel", "J_meV": -0.73}, {"pair": "Co–Co", "distance_Å": 6.36, "neighbours": 2, "spins": "opposed", "J_meV": -1.62}, {"pair": "Co–Co", "distance_Å": 6.45, "neighbours": 1, "spins": "opposed", "J_meV": -1.72}, {"pair": "Co–Co", "distance_Å": 6.66, "neighbours": 1, "spins": "opposed", "J_meV": -1.47}, {"pair": "Co–Co", "distance_Å": 7.06, "neighbours": 1, "spins": "opposed", "J_meV": -0.75}, {"pair": "Co–Co", "distance_Å": 8.66, "neighbours": 2, "spins": "parallel", "J_meV": -0.03}]}, "ground_state": {"method": "r²SCAN+U", "program": "dft", "energy_above_hull_meV_per_atom": 0, "magnetic_order": "antiferromagnetic"}, "notes_on_the_results": {"notes": ["They are fitted to E = −Σ J e·e over pairs of unit vectors, so a positive J favours parallel spins. There are 13 couplings, out to 8.7 Å, which take in those of longer bonds. Of the couplings, 2 are too small to tell from none, and taken as none. The fit has no separate term for 2 bonds within that reach. The fit misses the energies by 0.02 meV per spin, where those energies span 8.9 meV per spin.", "All of one atom's couplings add up to: Co +6.59 meV. In such a sum each counts as positive where it favours this order. In the model, parallel spins lie 8.9 meV per spin above this order, with the structure held.", "Cooled in UppASD, the model ends in a spiral or canted state, 1.2 meV per spin below this order. That gain is 27.0% of the cooled state's energy. In that state the Co–Co pairs at 5.66 Å that are parallel in this order have a mean cosine of −0.50, and the Co–Co pairs at 5.70 Å that are parallel in this order have a mean cosine of −1.00.", "In a classical Monte Carlo (UppASD) the cooled state orders at 23 K, against 35 K in mean field. Since that state isn't the collinear order that was calculated, neither of its temperatures is given as a value."]}, "run_times": {"this_property": ["r²SCAN+U single point, 24 runs (spin-polarised): from 6 s (18 atoms, 40 k-points) to 27 s (36 atoms, 24 k-points) on 16 vCPUs (AMD EPYC), summing to 6.0 min.", "UppASD, classical Heisenberg Monte Carlo temperature scan with the model's ground state (4 spins and 30 couplings per cell, supercells of some thousands of spins): 57 s on 16 vCPUs (AMD EPYC).", "Together these used 1.9 vCPU-hours."]}}